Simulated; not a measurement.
{"formula": "Cu2ZnTeO6", "space_group": "C2/c", "property": "Bader charges", "method": {"name": "r²SCAN+U (U = 3 eV on Cu), with Bader's analysis of the density", "program": "our DFT code", "known_error": "In our tests on over 100 crystals, our DFT code's and VASP's mean charges of an element differed by 0.01 e in the median, and by about 0.3 e at most, in perchlorates, where our DFT code's match a calculation with all the electrons."}, "notes": ["Sites are numbered by element in the order of the structure's list, and are given only where an element's atoms differ by 0.05 e or more.", "A Bader charge is not an oxidation state: in a salt it's usually smaller, and in an alloy it also counts how the atoms share the space.", "Our own script averages the atoms' charges, and gives any maximum of the density on a bond between two like atoms of a non-metal or metalloid to those atoms.", "The values leave out spin–orbit coupling.", "The remaining notes are on the crystal's structure and ground state.", "In our tests on ten oxides and oxychlorides of divalent Cu, the gap in r²SCAN with a U missed measured ones by 0.4 eV on average, and was from 1.0 too narrow to 0.4 too wide.", "r²SCAN+U can choose the wrong magnetic order, or give one to a crystal that really has none."], "caution": "The crystal's structure or ground state is in some doubt; see the notes after the results.", "structure": {"cell": {"a": 9.777, "b": 7.596, "c": 7.013, "beta": 105.1}, "sites": [["Cu", "8f", 0.1711, -0.008, 0.0693], ["Zn", "4e", 0, 0.347, 0.25], ["Te", "4e", 0, 0.7415, 0.25], ["O", "8f", -0.0207, 0.2058, 0.0156], ["O", "8f", 0.131, 0.449, 0.8188], ["O", "8f", 0.1539, 0.0901, 0.8164]], "relaxed_in": "r²SCAN+U (U = 3 eV on Cu)", "starting_structure": "a calculated one from the Alexandria database"}, "values": {"mean_charges_e": {"Cu": 1.25, "Zn": 1.36, "Te": 3.4, "O": -1.21}, "charges_of_unlike_sites_e": {"O1": -1.23, "O2": -1.21, "O3": -1.18}, "mean_basin_volumes_Å3": {"Cu": 11.4, "Zn": 11.7, "Te": 8.8, "O": 13.7}}, "ground_state": {"method": "r²SCAN+U", "program": "our DFT code", "energy_above_hull_meV_per_atom": 48, "magnetic_order": "antiferromagnetic"}, "notes_on_the_results": {"notes": ["The remaining notes are on the crystal's structure and ground state.", "The crystal's relaxation moved far from the starting structure."]}, "run_times": {"this_property": ["Our DFT code, r²SCAN+U single point with Bader charges (20 atoms, 160 k-points, spin-polarised): 86 s on 16 vCPUs (AMD EPYC)."]}}